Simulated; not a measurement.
{"series": "A metal's adatom takes a ligand from the terrace and desorbs (the metal and its face: Mo on Mo(110); the atoms of that element that it already has: 1; its other ligands, which are O atoms: 2; the atoms of that element on the cell's terrace: 4)", "what_changes": "the element that it takes", "about": "These values are gathered from the members' own records, and the series may have further members that aren't given here. A pair of members is compared in the methods that have both. The methods disagree on it if two put it in opposite orders, each by more than any stated margin, and it's otherwise too close to tell if one is within that margin. Signs are counted likewise. A percentage is null where the mean size is within the margin. Agreement between methods doesn't show that they're right.", "quantities": [{"quantity": "the barrier to the ligand's uptake, from the lowest earlier minimum, in eV", "methods_and_checks": ["Plane-wave PAW DFT on slabs in the DFT code, with no zero-point terms. A learned potential proposed the structures, r²SCAN+rVV10 converged them, and any other method is a single point on those. This sort of step hasn't been checked against measurements. In a related check of 14 measured bonds of H, O, Cl and I atoms to metals, r²SCAN+rVV10 overbound by a mean 12% (28% in the four with a halogen), where RPBE erred by 5%. RPBE has no dispersion term, so can put a state that dispersion binds, as it does a large adsorbed molecule, far too high. The methods' agreement is therefore also counted without it. Each member's path starts from just one arrangement. So a difference of several tenths of an eV, or as much as a barrier itself, may only reflect the side from which the ligand comes, or a missed path."], "members": [{"member": "F", "note": "Its own record lists a doubt. It counts from a form of the surface 0.50 eV below the prepared one. One of its adsorbed product's ligands still sits in a hollow of the terrace. Its path ends 0.50 eV above the lowest adsorbed product found.", "r²SCAN+rVV10": 0.9, "rev-vdW-DF2": 0.78, "RPBE": 0.79}, {"member": "Cl", "note": "One of its adsorbed product's ligands still sits in a hollow of the terrace. Its path ends 0.21 eV above the lowest adsorbed product found.", "r²SCAN+rVV10": 0.66, "rev-vdW-DF2": 0.55, "RPBE": 0.58}], "agreement": {"margin": 0.03, "all methods but RPBE": {"on_each_member's_sign": {"agree": 2, "disagree": 0}, "on_each_pair's_order": {"agree": 1, "disagree": 0}}, "all methods": {"on_each_member's_sign": {"agree": 2, "disagree": 0}, "on_each_pair's_order": {"agree": 1, "disagree": 0}}, "rev-vdW-DF2 against r²SCAN+rVV10": {"on_each_member's_sign": {"agree": 2, "disagree": 0}, "on_each_pair's_order": {"agree": 1, "disagree": 0}, "mean_difference": -0.115, "mean_absolute_difference_as_percent_of_the_mean_size": 14.7, "mean_absolute_difference_in_changes_between_members_as_percent_of_their_mean_size": 4.2}, "RPBE against r²SCAN+rVV10": {"on_each_member's_sign": {"agree": 2, "disagree": 0}, "on_each_pair's_order": {"agree": 1, "disagree": 0}, "mean_difference": -0.095, "mean_absolute_difference_as_percent_of_the_mean_size": 12.2, "mean_absolute_difference_in_changes_between_members_as_percent_of_their_mean_size": 12.5}}}, {"quantity": "the reaction energy of the ligand's uptake, to the lowest adsorbed product found, in eV", "methods_and_checks": ["Plane-wave PAW DFT on slabs in the DFT code, with no zero-point terms. A learned potential proposed the structures, r²SCAN+rVV10 converged them, and any other method is a single point on those. This sort of step hasn't been checked against measurements. In a related check of 14 measured bonds of H, O, Cl and I atoms to metals, r²SCAN+rVV10 overbound by a mean 12% (28% in the four with a halogen), where RPBE erred by 5%. RPBE has no dispersion term, so can put a state that dispersion binds, as it does a large adsorbed molecule, far too high. The methods' agreement is therefore also counted without it."], "members": [{"member": "F", "note": "Its own record lists a doubt. It counts from a form of the surface 0.50 eV below the prepared one. One of its adsorbed product's ligands still sits in a hollow of the terrace.", "r²SCAN+rVV10": 0.4, "rev-vdW-DF2": 0.26, "RPBE": 0.11}, {"member": "Cl", "note": "One of its adsorbed product's ligands still sits in a hollow of the terrace.", "r²SCAN+rVV10": 0.44, "rev-vdW-DF2": 0.36, "RPBE": 0.42}], "agreement": {"margin": 0.03, "all methods but RPBE": {"on_each_member's_sign": {"agree": 2, "disagree": 0}, "on_each_pair's_order": {"agree": 1, "disagree": 0}}, "all methods": {"on_each_member's_sign": {"agree": 2, "disagree": 0}, "on_each_pair's_order": {"agree": 1, "disagree": 0}}, "rev-vdW-DF2 against r²SCAN+rVV10": {"on_each_member's_sign": {"agree": 2, "disagree": 0}, "on_each_pair's_order": {"agree": 1, "disagree": 0}, "mean_difference": -0.11, "mean_absolute_difference_as_percent_of_the_mean_size": 26.2, "mean_absolute_difference_in_changes_between_members_as_percent_of_their_mean_size": 150.0}, "RPBE against r²SCAN+rVV10": {"on_each_member's_sign": {"agree": 2, "disagree": 0}, "on_each_pair's_order": {"agree": 1, "disagree": 0}, "mean_difference": -0.155, "mean_absolute_difference_as_percent_of_the_mean_size": 36.9, "mean_absolute_difference_in_changes_between_members_as_percent_of_their_mean_size": 675.0}}}, {"quantity": "the desorption energy of the lowest adsorbed product found, in eV", "methods_and_checks": ["Plane-wave PAW DFT on slabs in the DFT code, with no zero-point terms. A learned potential proposed the structures, r²SCAN+rVV10 converged them, and any other method is a single point on those. This sort of step hasn't been checked against measurements. In a related check of 14 measured bonds of H, O, Cl and I atoms to metals, r²SCAN+rVV10 overbound by a mean 12% (28% in the four with a halogen), where RPBE erred by 5%. RPBE has no dispersion term, so can put a state that dispersion binds, as it does a large adsorbed molecule, far too high. The methods' agreement is therefore also counted without it."], "members": [{"member": "F", "note": "Its own record lists a doubt. One of its adsorbed product's ligands still sits in a hollow of the terrace.", "r²SCAN+rVV10": 4.74, "rev-vdW-DF2": 4.2, "RPBE": 2.62}, {"member": "Cl", "note": "One of its adsorbed product's ligands still sits in a hollow of the terrace.", "r²SCAN+rVV10": 5.57, "rev-vdW-DF2": 4.93, "RPBE": 2.66}], "agreement": {"margin": 0.03, "all methods but RPBE": {"on_each_member's_sign": {"agree": 2, "disagree": 0}, "on_each_pair's_order": {"agree": 1, "disagree": 0}}, "all methods": {"on_each_member's_sign": {"agree": 2, "disagree": 0}, "on_each_pair's_order": {"agree": 1, "disagree": 0}}, "rev-vdW-DF2 against r²SCAN+rVV10": {"on_each_member's_sign": {"agree": 2, "disagree": 0}, "on_each_pair's_order": {"agree": 1, "disagree": 0}, "mean_difference": -0.59, "mean_absolute_difference_as_percent_of_the_mean_size": 11.4, "mean_absolute_difference_in_changes_between_members_as_percent_of_their_mean_size": 12.0}, "RPBE against r²SCAN+rVV10": {"on_each_member's_sign": {"agree": 2, "disagree": 0}, "on_each_pair's_order": {"agree": 1, "disagree": 0}, "mean_difference": -2.52, "mean_absolute_difference_as_percent_of_the_mean_size": 48.8, "mean_absolute_difference_in_changes_between_members_as_percent_of_their_mean_size": 95.2}}}, {"quantity": "the reaction energy, to the product in the gas, in eV", "methods_and_checks": ["Plane-wave PAW DFT on slabs in the DFT code, with no zero-point terms. A learned potential proposed the structures, r²SCAN+rVV10 converged them, and any other method is a single point on those. This sort of step hasn't been checked against measurements. In a related check of 14 measured bonds of H, O, Cl and I atoms to metals, r²SCAN+rVV10 overbound by a mean 12% (28% in the four with a halogen), where RPBE erred by 5%. RPBE has no dispersion term, so can put a state that dispersion binds, as it does a large adsorbed molecule, far too high. The methods' agreement is therefore also counted without it."], "members": [{"member": "F", "note": "Its own record lists a doubt. It counts from a form of the surface 0.50 eV below the prepared one. One of its adsorbed product's ligands still sits in a hollow of the terrace.", "r²SCAN+rVV10": 5.14, "rev-vdW-DF2": 4.47, "RPBE": 2.73}, {"member": "Cl", "note": "One of its adsorbed product's ligands still sits in a hollow of the terrace.", "r²SCAN+rVV10": 6.01, "rev-vdW-DF2": 5.3, "RPBE": 3.08}], "agreement": {"margin": 0.03, "all methods but RPBE": {"on_each_member's_sign": {"agree": 2, "disagree": 0}, "on_each_pair's_order": {"agree": 1, "disagree": 0}}, "all methods": {"on_each_member's_sign": {"agree": 2, "disagree": 0}, "on_each_pair's_order": {"agree": 1, "disagree": 0}}, "rev-vdW-DF2 against r²SCAN+rVV10": {"on_each_member's_sign": {"agree": 2, "disagree": 0}, "on_each_pair's_order": {"agree": 1, "disagree": 0}, "mean_difference": -0.69, "mean_absolute_difference_as_percent_of_the_mean_size": 12.4, "mean_absolute_difference_in_changes_between_members_as_percent_of_their_mean_size": 4.6}, "RPBE against r²SCAN+rVV10": {"on_each_member's_sign": {"agree": 2, "disagree": 0}, "on_each_pair's_order": {"agree": 1, "disagree": 0}, "mean_difference": -2.67, "mean_absolute_difference_as_percent_of_the_mean_size": 47.9, "mean_absolute_difference_in_changes_between_members_as_percent_of_their_mean_size": 59.8}}}]}